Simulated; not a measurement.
{"material": "amorphous SiO₂/largely crystalline HfO₂ with an oxide layer of 50% Li and 50% Sr", "family": "dipole layers between amorphous silica and largely crystalline hafnia", "design": {"dopant": "Sr", "codopant": "Li", "share": 50}, "added_cations_1e14_per_cm2": {"Li": 3.63, "Sr": 3.63}, "method": "Learned potentials made this structure. NEP89 quenched the two films, and PET-MAD relaxed them, and then, with every mass set to 25 u, melted the middle of the stack at 5000 K, held it at 3200 K for 4.5 ps, cooled it to 1400 K in 9 ps and then to 100 K, and relaxed it. r²SCAN at 500 eV (PAW, Γ point, dipole correction) then relaxed it for up to 12 steps, towards 0.12 eV/Å. Atoms tagged 0 stayed where the potentials put them, and those tagged 2 moved as one body. The undoped stacks' and crystalline oxides' values were calculated beforehand in the DFT code, with the same PAW files. A threshold shift is the vacuum step of a blank, which is the same stack with a layer of HfO₂, less this stack's.", "check_against_measurements": "This method missed its check: for six elements, differences between mean shifts were 0.32 V off, where 0.25 was allowed and predicting no change gives 0.44. That supports a large change's direction, and not its size. The other quantities are unchecked. No measured shift was compared for Li. Measured with Sr alone, in other stacks: the most negative of five caps of unknown dose (Kirsch et al., Applied Physics Letters, 2008), whose shifts were 0.25 to 0.6 V in size (Sivasubramani et al., VLSI Symposium 2007).", "limits": "There is no silicon channel, gate metal or fixed charge, and the layer was put at the interface by hand. The potentials have no explicit long-range electrostatics. PET-MAD's energies favour large dipoles more than r²SCAN's do, so it probably exaggerates differences between layers. The slab's free faces can set its gap. The melt's height is fixed by an assumed volume for each oxide, which the added thickness mostly repeats.", "note": "This is one small glass. Its step scatters from glass to glass by 0.6 to 1.2 V, depending on the layer, so only the mean of many is a prediction. A state's shares are as the DFT code divides it among the atoms, and another division would give other shares.", "zero_of_the_shifts": "The blank only adds HfO₂ to HfO₂, which should shift nothing, yet its vacuum step lies 0.26 ± 0.05 V from that of the stack with no layer, for an unknown cause. So the zero of these shifts is unsure by about that much, and those from the blank were mostly more negative than the measured ones.", "threshold_shift_of_all_cells_V": {"mean": -0.884, "standard_error": 0.082, "cells": 128, "mean_from_the_stack_with_no_layer": -0.619}, "r2SCAN": {"vacuum_step_hafnia_less_silica_eV": -0.654, "slab_gap_eV": 4.343, "highest_filled_state_shares": {"O": 0.95, "Si": 0.02, "Hf": 0.02, "Li": 0.0, "Sr": 0.01}, "lowest_empty_state_shares": {"O": 0.56, "Si": 0.11, "Hf": 0.1, "Li": 0.14, "Sr": 0.1}, "threshold_shift_V": -0.99, "largest_force_left_eV_per_angstrom": 0.12, "dopants": {"Li": {"effective_coordination_number": 3.03, "oxygen_bond_angstrom": 1.945, "share_of_its_oxygens_on_Si": 0.55, "share_of_its_oxygens_on_Hf": 0.64}, "Sr": {"effective_coordination_number": 4.94, "oxygen_bond_angstrom": 2.526, "share_of_its_oxygens_on_Si": 0.6, "share_of_its_oxygens_on_Hf": 0.7}}, "Si_O_Si_bridges": 41, "oxygens_on_one_Si": 14, "O_O_bonds": 0}, "structure_from_the_learned_potentials": {"cell_angstrom": [10.5, 10.5, 28.0], "elements": "O O O O O O Si Si Si O O O Si O Si Si Si Si O O O O O Si O O O Si O O Si O O O Si O O O Si O O Si O O O O O Si Si O Si O O O O O Si O O Si O Si O Si Si Si O O Si O O O O Hf Hf O Hf Hf O O Hf O O O Hf O O O O O O O Hf O Hf O O O O O Hf Hf O O O Hf Hf Hf O Hf O Hf O O O Hf O Hf O O O O O Hf O O O O O Hf O O Hf O Hf O O O Hf O O Hf Hf O Li Sr O Sr O Li Li O O Li O O Sr Sr", "tags": "11001100000011010001100001110101101101101100000100001011100001010101011112222112122221212122212121222122211211112112121221211112221211111111221211111111111111", "positions_angstrom": [[0.69, 5.283, 12.127], [2.882, 5.697, 10.595], [2.245, 6.961, 6.051], [9.739, 0.756, 5.264], [3.678, 0.514, 14.17], [6.057, 10.417, 10.704], [4.377, 3.445, 6.832], [8.325, 4.834, 6.612], [2.793, 5.748, 6.979], [3.972, 4.904, 6.2], [1.731, 2.239, 8.902], [9.006, 8.667, 5.592], [2.77, 9.423, 10.463], [9.71, 8.111, 13.787], [6.05, 4.673, 8.84], [7.325, 0.347, 11.634], [5.438, 9.182, 6.668], [8.047, 7.608, 6.389], [8.058, 1.578, 7.035], [2.358, 3.343, 11.454], [3.709, 8.091, 10.31], [2.16, 9.079, 7.801], [0.265, 2.458, 6.841], [9.608, 6.411, 8.623], [4.755, 3.789, 8.392], [7.069, 3.976, 9.882], [3.176, 5.382, 13.141], [3.114, 9.589, 13.673], [3.973, 8.956, 5.993], [8.689, 4.296, 11.95], [6.451, 1.424, 6.912], [7.776, 1.885, 11.31], [7.863, 2.641, 14.352], [10.213, 9.863, 7.471], [9.958, 4.831, 11.114], [0.08, 3.707, 10.154], [1.187, 9.284, 5.394], [5.451, 6.014, 9.614], [7.416, 1.136, 14.59], [9.506, 5.06, 7.725], [9.479, 6.155, 10.235], [2.335, 4.923, 11.878], [5.422, 9.258, 8.311], [1.712, 4.614, 7.451], [3.032, 2.526, 6.718], [6.487, 8.022, 6.262], [5.645, 2.652, 6.2], [3.922, 6.587, 9.757], [9.346, 2.083, 6.174], [3.34, 6.514, 8.291], [2.411, 8.58, 6.265], [6.914, 4.845, 7.459], [6.871, 0.337, 13.234], [8.411, 7.38, 7.998], [1.168, 9.32, 9.966], [8.508, 9.794, 11.474], [1.241, 2.56, 10.435], [0.404, 7.352, 8.394], [8.251, 6.157, 5.675], [1.647, 2.975, 7.473], [6.047, 0.08, 6.109], [10.174, 7.464, 15.211], [5.942, 1.275, 8.445], [7.285, 3.451, 11.434], [10.173, 9.781, 5.85], [5.259, 0.046, 9.313], [8.738, 3.546, 5.691], [3.672, 0.112, 9.78], [0.667, 8.96, 8.415], [6.032, 3.732, 12.324], [1.648, 9.639, 14.448], [8.687, 0.254, 15.114], [1.266, 7.144, 14.994], [1.945, 4.272, 21.204], [8.942, 4.265, 21.21], [0.193, 0.13, 20.912], [0.198, 6.855, 22.305], [7.147, 8.023, 18.562], [5.445, 4.086, 19.098], [7.196, 5.38, 20.925], [9.145, 10.439, 17.058], [7.196, 0.131, 20.919], [5.447, 5.711, 22.736], [0.177, 2.852, 20.721], [3.694, 1.602, 22.305], [8.821, 6.86, 18.865], [1.943, 0.462, 22.722], [2.094, 4.66, 15.378], [5.442, 2.9, 22.689], [1.927, 8.856, 18.957], [1.953, 8.155, 22.668], [3.712, 8.104, 20.716], [0.189, 1.603, 22.304], [7.141, 4.176, 17.065], [3.703, 6.857, 22.304], [1.157, 1.926, 14.415], [8.948, 8.152, 22.682], [5.399, 6.841, 18.8], [1.949, 5.715, 22.728], [1.936, 2.902, 22.671], [5.448, 9.517, 21.2], [0.076, 8.02, 18.614], [8.944, 0.457, 22.73], [3.697, 0.131, 20.91], [5.453, 8.153, 22.68], [7.252, 2.868, 18.629], [5.348, 0.106, 17.236], [5.448, 4.266, 21.213], [3.252, 6.428, 17.265], [3.887, 2.707, 18.565], [2.117, 3.731, 18.972], [5.433, 5.421, 17.354], [5.439, 0.457, 22.728], [8.557, 1.564, 17.987], [0.536, 6.247, 17.922], [7.192, 1.603, 22.312], [5.639, 1.56, 18.606], [8.944, 9.516, 21.203], [3.462, 1.189, 17.192], [8.951, 5.71, 22.734], [3.702, 2.852, 20.724], [2.595, 9.581, 12.088], [3.7, 5.379, 20.92], [2.018, 0.763, 15.677], [9.974, 8.429, 16.576], [4.043, 3.882, 17.0], [6.161, 1.084, 15.649], [8.935, 2.9, 22.688], [7.19, 2.85, 20.727], [1.946, 9.521, 21.196], [9.015, 9.388, 18.961], [0.194, 5.378, 20.919], [3.761, 8.059, 18.474], [0.538, 0.487, 16.959], [1.746, 4.796, 17.296], [8.813, 4.111, 19.118], [9.388, 6.062, 15.522], [5.392, 9.376, 19.052], [3.128, 6.327, 14.929], [5.093, 5.872, 15.348], [0.192, 8.102, 20.719], [7.2, 6.857, 22.311], [8.932, 5.394, 17.452], [7.202, 8.101, 20.722], [8.801, 8.035, 11.54], [10.106, 3.806, 14.553], [7.124, 6.708, 16.988], [5.417, 3.451, 14.51], [4.263, 8.981, 16.759], [10.283, 2.782, 18.677], [1.058, 7.936, 13.316], [10.408, 3.941, 17.001], [3.876, 8.196, 14.006], [2.206, 1.834, 12.79], [7.119, 9.453, 17.056], [0.859, 1.36, 11.367], [6.269, 8.058, 15.043], [10.22, 0.088, 13.052]]}, "structure_after_r2SCAN": {"cell_angstrom": [10.5, 10.5, 28.0], "elements": "O O O O O O Si Si Si O O O Si O Si Si Si Si O O O O O Si O O O Si O O Si O O O Si O O O Si O O Si O O O O O Si Si O Si O O O O O Si O O Si O Si O Si Si Si O O Si O O O O Hf Hf O Hf Hf O O Hf O O O Hf O O O O O O O Hf O Hf O O O O O Hf Hf O O O Hf Hf Hf O Hf O Hf O O O Hf O Hf O O O O O Hf O O O O O Hf O O Hf O Hf O O O Hf O O Hf Hf O Li Sr O Sr O Li Li O O Li O O Sr Sr", "tags": "11001100000011010001100001110101101101101100000100001011100001010101011112222112122221212122212121222122211211112112121221211112221211111111221211111111111111", "positions_angstrom": [[0.676, 5.238, 12.045], [2.935, 5.634, 10.632], [2.245, 6.961, 6.051], [9.739, 0.756, 5.264], [3.484, 0.131, 14.434], [5.834, 10.453, 10.69], [4.377, 3.445, 6.832], [8.325, 4.834, 6.612], [2.793, 5.748, 6.979], [3.972, 4.904, 6.2], [1.731, 2.239, 8.902], [9.006, 8.667, 5.592], [2.772, 9.452, 10.39], [9.241, 7.897, 13.694], [6.05, 4.673, 8.84], [7.035, 0.364, 11.675], [5.438, 9.182, 6.668], [8.047, 7.608, 6.389], [8.058, 1.578, 7.035], [2.278, 3.245, 11.395], [3.666, 8.079, 10.302], [2.16, 9.079, 7.801], [0.265, 2.458, 6.841], [9.608, 6.411, 8.623], [4.755, 3.789, 8.392], [7.082, 3.951, 9.85], [3.105, 5.079, 13.181], [2.882, 9.417, 13.554], [3.973, 8.956, 5.993], [8.686, 4.221, 11.929], [6.451, 1.424, 6.912], [7.624, 1.86, 11.352], [7.624, 2.523, 14.29], [10.213, 9.863, 7.471], [9.926, 4.795, 11.064], [0.01, 3.672, 10.081], [1.187, 9.284, 5.394], [5.449, 6.012, 9.609], [7.039, 1.072, 14.558], [9.506, 5.06, 7.725], [9.442, 6.112, 10.211], [2.305, 4.814, 11.849], [5.422, 9.258, 8.311], [1.712, 4.614, 7.451], [3.032, 2.526, 6.718], [6.487, 8.022, 6.262], [5.645, 2.652, 6.2], [3.912, 6.57, 9.766], [9.346, 2.083, 6.174], [3.34, 6.514, 8.291], [2.411, 8.58, 6.265], [6.914, 4.845, 7.459], [6.378, 0.421, 13.182], [8.411, 7.38, 7.998], [1.155, 9.322, 9.96], [8.182, 9.765, 11.618], [1.141, 2.515, 10.39], [0.404, 7.352, 8.394], [8.251, 6.157, 5.675], [1.647, 2.975, 7.473], [6.047, 0.08, 6.109], [9.726, 7.235, 15.105], [5.942, 1.275, 8.445], [7.242, 3.46, 11.416], [10.173, 9.781, 5.85], [5.177, 0.066, 9.248], [8.738, 3.546, 5.691], [3.574, 0.121, 9.573], [0.667, 8.96, 8.415], [6.004, 3.894, 12.259], [1.3, 9.505, 14.028], [8.234, 0.043, 14.972], [0.837, 7.057, 14.91], [1.46, 4.025, 21.045], [8.457, 4.019, 21.051], [-0.292, -0.116, 20.754], [-0.287, 6.609, 22.146], [6.688, 7.814, 18.412], [4.978, 3.851, 18.946], [6.711, 5.134, 20.766], [8.671, 10.201, 16.914], [6.711, -0.115, 20.76], [4.962, 5.465, 22.578], [-0.308, 2.606, 20.562], [3.209, 1.356, 22.146], [8.359, 6.626, 18.741], [1.458, 0.216, 22.563], [1.586, 4.578, 15.22], [4.957, 2.653, 22.531], [1.444, 8.636, 18.82], [1.468, 7.909, 22.51], [3.227, 7.858, 20.558], [-0.296, 1.357, 22.145], [6.668, 3.952, 16.916], [3.218, 6.611, 22.146], [0.943, 1.75, 14.366], [8.464, 7.906, 22.523], [4.93, 6.643, 18.654], [1.464, 5.469, 22.569], [1.452, 2.656, 22.512], [4.963, 9.271, 21.042], [-0.399, 7.789, 18.477], [8.46, 0.211, 22.571], [3.213, -0.115, 20.752], [4.968, 7.907, 22.521], [6.785, 2.611, 18.45], [4.866, -0.089, 17.033], [4.963, 4.02, 21.054], [2.783, 6.235, 17.121], [3.41, 2.498, 18.433], [1.63, 3.497, 18.838], [4.976, 5.2, 17.259], [4.955, 0.21, 22.569], [8.153, 1.338, 17.858], [0.082, 6.031, 17.778], [6.707, 1.357, 22.153], [5.166, 1.332, 18.426], [8.459, 9.27, 21.044], [2.959, 0.98, 17.115], [8.466, 5.463, 22.575], [3.217, 2.606, 20.565], [2.801, 9.828, 11.968], [3.215, 5.133, 20.761], [1.663, 0.459, 15.587], [9.415, 8.166, 16.45], [3.51, 3.707, 16.879], [5.832, 1.099, 15.655], [8.451, 2.654, 22.529], [6.705, 2.604, 20.568], [1.461, 9.275, 21.038], [8.512, 9.15, 18.797], [-0.29, 5.132, 20.76], [3.283, 7.866, 18.33], [0.091, 0.096, 16.731], [1.294, 4.578, 17.164], [8.331, 3.874, 18.952], [8.949, 5.828, 15.364], [4.916, 9.169, 18.865], [2.722, 6.185, 14.879], [4.689, 5.721, 15.289], [-0.293, 7.856, 20.56], [6.716, 6.611, 22.153], [8.48, 5.163, 17.327], [6.717, 7.855, 20.563], [8.467, 8.037, 12.002], [9.842, 3.668, 14.418], [6.694, 6.48, 16.875], [5.14, 3.442, 14.333], [3.697, 8.805, 16.619], [9.813, 2.574, 18.534], [0.615, 7.882, 13.286], [9.973, 3.716, 16.855], [3.47, 7.929, 13.807], [1.999, 1.674, 12.705], [6.623, 9.23, 16.855], [0.672, 1.328, 11.302], [6.006, 7.751, 14.886], [9.895, 0.194, 12.995]]}, "run_times": ["melt and quench of 2 cells with the learned potential PET-MAD, 64 runs (158 atoms): 2,682 to 5,552 s each on 4 vCPUs (AMD EPYC, Intel Xeon).", "r²SCAN relaxation, 128 runs (158 atoms): 75 to 1,528 s each on 16 vCPUs (AMD EPYC, Intel Xeon).", "HSE06 single point, 4 runs (158 atoms): 374 to 922 s each on 16 vCPUs (AMD EPYC, Intel Xeon)."]}